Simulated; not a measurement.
{"formula": "Ag4CuSn3Se8", "space_group": "C2/m", "property": "magnetic ground state among collinear orders", "method": {"name": "r²SCAN", "program": "dft", "known_error": "On metals with no moment on V to Ni or in an f shell in our tests, it told rightly whether a magnet has a net moment or is an antiferromagnet in 4 of 7, gave moments to 7 of 18 that have no magnetic order, and made weak magnets' moments several times too large. Its competing phases and elements may have used any of our builds. Put on one zero, their energies agreed within 0.13 meV per atom in nine of ten, but about one magnetic run in fifty ended in another state."}, "notes": ["The moments are spins alone, and a site's is that within a sphere whose radius is about 0.4 of its atom's shortest bond.", "A label such as Se3 counts that element's sites, in the structure's order.", "The values with spin–orbit coupling rest on a further run, with no atom moved and the spins started along c. All the others leave it out."], "caution": "Some of these results are doubtful; see the notes after them.", "structure": {"cell": {"a": 13.831, "b": 7.829, "c": 7.994, "beta": 124.83}, "sites": [["Ag", "2a", 0, 0, 0], ["Ag", "2b", 0, 0.5, 0], ["Ag", "4e", 0.25, 0.25, 0], ["Cu", "2c", 0, 0, 0.5], ["Sn", "2d", 0, 0.5, 0.5], ["Sn", "4f", 0.25, 0.25, 0.5], ["Se", "4i", 0.2495, 0, 0.2462], ["Se", "4i", 0.2734, 0, 0.7722], ["Se", "8j", -0.0006, 0.222, 0.7231]], "relaxed_in": "r²SCAN", "starting_structure": "a calculated one from the Alexandria database"}, "values": {"magnetic_order": "antiferromagnetic", "kind_of_order_is_decided_in_this_method": true, "net_moment_μB_per_formula_unit": 0.0, "site_moments_μB": {"Cu": [0.24, -0.24], "Se3": [0.06, -0.06]}, "with_spin_orbit": {"sizes_of_spin_moments_μB": {"Cu": 0.23}}, "without_it_on_the_same_k_points": {"sizes_of_spin_moments_μB": {"Cu": 0.24}}, "list_of_orders": [{"order": "the ground state's order (spins opposed in none of the Cu–Cu pairs at 7.83 Å, none at 7.95 Å and all at 7.99 Å)", "energy_meV_per_magnetic_atom": -8.4}, {"order": "spins opposed in none of the Cu–Cu pairs at 7.83 Å, all at 7.95 Å and none at 7.99 Å", "energy_meV_per_magnetic_atom": -4.6}, {"order": "parallel spins", "energy_meV_per_magnetic_atom": 0}, {"order": "spins opposed in all of the Cu–Cu pairs at 7.83 Å, half at 7.95 Å and half at 7.99 Å", "energy_meV_per_magnetic_atom": 0.3}]}, "ground_state": {"method": "r²SCAN", "program": "dft", "energy_above_hull_meV_per_atom": 35}, "notes_on_the_results": {"notes": ["By their coarse meshes of k-points, the list's energies can be several meV off.", "Spins are parallel out to 7.95 Å, and opposed in all of the Cu–Cu pairs at 7.99 Å and in all at 11.19 Å. The spins form alternating (001) layers, 6.6 Å apart. DFT often gives a metal weak moments that the real one lacks, so this one's may not be real.", "This is the lowest state found from six collinear starts. The list's distances and energies, per Cu, are from rougher runs with fewer k-points, on the structure relaxed from parallel spins. With the full k-points, and relaxed only where that promised a gain, this state lies 8.3 meV per Cu below parallel spins. Relaxing this order promised next to no gain, so its structure is the one to which the parallel start relaxed. The list leaves out further states, from +4.4 up."]}}